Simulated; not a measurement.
{"formula": "Ba2SiO4", "space_group": "Pnma", "property": "the gap and the moments in a hybrid functional", "method": {"name": "a hybrid functional, starting from the crystal as relaxed in r²SCAN", "program": "dft", "settings": {"hybrid": "PBE0"}, "run_in": "PBE0", "as_run": ["The DFT code calculated the crystal as relaxed in r²SCAN, with no atom moved, in PBE0, which has 25% exact exchange at every range, with the rest of exchange and correlation from PBE."], "in_general": "Bands and any moments are made self-consistent in the hybrid from the ground state's magnetic order, with atoms held and without spin–orbit coupling. The less a crystal screens, the more exact exchange it needs. In our tests against 125 nonmagnetic solids' measured gaps, HSE06 was mostly nearer where PBE0 gave under 5 eV, which averaged 0.5 too wide. PBE0 was nearer above. Beyond 6.5 eV both fell short. The DFT code gives the levels and the moments, and our own scripts find the band edges among them."}, "notes": ["The DFT code calculated the crystal as relaxed in r²SCAN, with no atom moved, in PBE0, which has 25% exact exchange at every range, with the rest of exchange and correlation from PBE."], "values": {"band_gap_by_PBE0_in_eV": 7.17}, "structure": {"cell": {"a": 7.521, "b": 5.802, "c": 10.257}, "sites": [["Ba", "4c", 0.0086, 0.25, 0.1943], ["Ba", "4c", 0.3389, 0.25, 0.9155], ["Si", "4c", 0.272, 0.25, 0.5794], ["O", "4c", 0.194, 0.25, 0.4291], ["O", "4c", 0.4886, 0.25, 0.584], ["O", "8d", 0.1929, 0.0189, 0.6499]], "relaxed_in": "r²SCAN", "starting_structure": "a calculated one from the Materials Project"}, "notes_on_the_results": {"notes": ["Band gap (PBE0): 7.17 eV, direct, at Γ. r²SCAN's own gap is 5.40 eV, and direct."]}, "run_times": {"this_calculation": ["PBE0 single point with band energies (28 atoms, 18 k-points, bands at 7 k-points): 3.4 min on 16 vCPUs (Intel Xeon)."]}}